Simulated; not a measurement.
{"formula": "La3Au4Zn4", "space_group": "Immm", "property": "electric field gradients and quadrupole couplings", "method": {"name": "r²SCAN", "program": "dft", "known_error": "These runs use's own PAW data, which differ from the ground state's."}, "notes": ["The gradients are for atoms at rest. Vzz is the tensor's principal value of largest size. A coupling is the size of eQVzz/h, for the isotope's tabulated quadrupole moment Q (Stone, IAEA, INDC(NDS)-0833, 2021). A site's number counts its element's sites in the structure's order.", "Spin–orbit coupling is left out, which can move the gradients at and beside Au. In our tests it moved some heavy elements' by next to nothing, and Bi's in Bi₂Se₃ by over half."], "caution": "Some of these results are doubtful; see the notes after them.", "values": {"sites": {"La1": {"Vzz_1e21_V_per_m2": -2.77, "asymmetry": 0.28, "isotope": "139La", "quadrupole_coupling_size_MHz": 13.8, "highest_NQR_line_MHz": 2.94}, "La2": {"Vzz_1e21_V_per_m2": 3.99, "asymmetry": 0.77, "isotope": "139La", "quadrupole_coupling_size_MHz": 19.9, "highest_NQR_line_MHz": 3.99}, "Au1": {"Vzz_1e21_V_per_m2": 37.7, "asymmetry": 0.08, "Vzz_axis": "along a", "isotope": "197Au", "quadrupole_coupling_size_MHz": 498, "highest_NQR_line_MHz": 249}, "Au2": {"Vzz_1e21_V_per_m2": 15.3, "asymmetry": 0.17, "Vzz_axis": "along a", "isotope": "197Au", "quadrupole_coupling_size_MHz": 203, "highest_NQR_line_MHz": 102}, "Zn1": {"Vzz_1e21_V_per_m2": 2.36, "asymmetry": 0.32, "isotope": "67Zn", "quadrupole_coupling_size_MHz": 6.96, "highest_NQR_line_MHz": 2.05}, "Zn2": {"Vzz_1e21_V_per_m2": 8.73, "asymmetry": 0.01, "isotope": "67Zn", "quadrupole_coupling_size_MHz": 25.8, "highest_NQR_line_MHz": 7.73}}}, "structure": {"cell": {"a": 3.983, "b": 4.479, "c": 27.557}, "sites": [["La", "2a", 0, 0, 0], ["La", "4j", 0.5, 0, 0.3519], ["Au", "4i", 0, 0, 0.4485], ["Au", "4j", 0.5, 0, 0.1926], ["Zn", "4i", 0, 0, 0.2537], ["Zn", "4j", 0.5, 0, 0.0978]], "relaxed_in": "r²SCAN", "starting_structure": "a calculated one from the Alexandria database"}, "ground_state": {"method": "r²SCAN", "program": "dft", "energy_above_hull_meV_per_atom": 5, "magnetic_order": "none"}, "notes_on_the_results": {"notes": ["By Löwdin's projections in the DFT code, Au1's d orbitals hold 9.65 electrons, and dxy + dx²−y² − (dxz + dyz)/2 − dz² is −0.02, with z along the axis of Vzz; Au2's d orbitals hold 9.67 electrons, and dxy + dx²−y² − (dxz + dyz)/2 − dz² is 0.00, with z along the axis of Vzz. These counts move charge from anions to cations, so they compare only between sites with like neighbours, and to about 0.03 electron. A positive imbalance makes Vzz more positive, but uneven p orbitals, which aren't counted, often outweigh it.", "The gradient at Au1 and Au2 is less sure than the known error says. Those of linear gold(I) were 11 to 38% too small, and those of square-planar gold(III) up to 1.9 mm/s off, most of all where the measured one is near zero.", "At La1, La2, Zn1 and Zn2, a coarser mesh of k-points may change the gradient by up to a quarter, or by 0.04 × 10²¹ V/m² where it is small."]}, "run_times": {"this_property": ["r²SCAN single point with electric field gradients (11 atoms, 880 k-points): 2.6 min on 4 vCPUs (Intel Xeon).", "r²SCAN single point with electric field gradients on a coarser k-mesh as a check (11 atoms, 400 k-points): 51 s on 4 vCPUs (Intel Xeon).", "r²SCAN single point (11 atoms, 400 k-points): 33 s on 16 vCPUs (Intel Xeon).", "Together these used 23 vCPU-minutes."]}}